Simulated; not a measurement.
{"formula": "K3InP2", "space_group": "Ibam", "property": "spin–orbit splittings at the band edges", "method": {"name": "r²SCAN with spin–orbit coupling", "program": "dft", "known_error": "In our tests on 11 semiconductors with no atom heavier than tellurium, r²SCAN's split-off energies were typically 5% under the measured ones (in Carrier and Wei, arXiv:cond-mat/0403409), while its gaps are usually too narrow, and its spin splittings have had only one test against measurement (Sakano et al., arXiv:1205.3005)."}, "notes": ["The bands, and so the gap, were made self-consistent with spin–orbit coupling, with no atom moved.", "The crystal has an inversion, which with time reversal keeps every level twofold, so no band's spins are split.", "Coordinates of k are in the reciprocal axes of the conventional cell.", "The remaining notes are on the crystal's structure and ground state.", "The gap in r²SCAN+rVV10 is typically 20 to 30% too narrow, by our tests."], "structure": {"cell": {"a": 7.574, "b": 14.449, "c": 6.754}, "sites": [["K", "4a", 0, 0, 0.25], ["K", "8j", 0.2068, 0.3174, 0], ["In", "4b", 0.5, 0, 0.25], ["P", "8j", 0.1905, 0.5982, 0]], "relaxed_in": "r²SCAN+rVV10", "starting_structure": "a calculated one from the Materials Project"}, "values": {"r²SCAN_gap_without_the_coupling_eV": 1.31, "r²SCAN_gap_with_the_coupling_eV": 1.31, "valence_top_at": "near k = (0, 0.33, 0)", "conduction_bottom_at": "Γ", "valence_spin_splitting_meV": 0, "valence_spin_splitting_coefficient_α_eV_Å": 0, "conduction_spin_splitting_meV": 0, "conduction_spin_splitting_coefficient_α_eV_Å": 0}, "ground_state": {"method": "r²SCAN+rVV10", "program": "dft", "energy_above_hull_meV_per_atom": 0, "magnetic_order": "none"}, "notes_on_the_results": {"notes": ["Without the coupling, neither edge is a threefold level that lies clear of the other bands, so no split-off energy is given."]}, "run_times": {"this_property": ["r²SCAN single point, 2 runs (12 atoms): 14 s (32 k-points) and 20 s (120 k-points) on 4 vCPUs (Intel Xeon).", "r²SCAN single point with band energies (12 atoms, 32 k-points, bands at 61 k-points): 8 s on 16 vCPUs (Intel Xeon).", "r²SCAN single point with band energies, 2 runs (12 atoms, 32 k-points): 12 s (bands at 7 k-points) and 13 s (bands at 11 k-points) on 4 vCPUs (Intel Xeon).", "r²SCAN+SOC single point with band energies (12 atoms, 32 k-points, with a search for the band edges): 2.5 min on 16 vCPUs (Intel Xeon).", "Together these used 46 vCPU-minutes."]}}